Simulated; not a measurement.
{"material": "YPt₃ on Ge(110)", "family": "metallic compounds on silicon and germanium", "design": {"semiconductor": "Ge", "face": "(110)", "contact": "YPt3"}, "name": "YPt₃ on Ge(110)", "semiconductor": "Ge", "semiconductor_face": "(110)", "contact": "YPt3", "contact_structure": "relaxed from COD 1537937", "contact_space_group": "Pm-3m", "spin": "none, so any magnetic order is left out", "terminating_element": null, "segregated_element": null, "method": "Periodic cells of alternating semiconductor and contact, each with two interfaces and its own orientation of the contact, which takes the strain. The learned potential PET-MAD chose each cell's endings and arrangement. Our DFT code then relaxed all but the semiconductor's middle in r²SCAN (PAW, 480 eV). A barrier joins r²SCAN's Fermi level to the bulk's HSE06 band edges through the electrostatic potential in that middle, with spin–orbit coupling in the valence edge. It and the interface energy are means of the cell's two interfaces. The interface energy is against the bulk semiconductor and the strained contact, whose strain energy is the learned potential's, at the chemical potentials given, and against the pure element for any added atoms. A relaxation has settled once its forces are under 0.12 eV/Å and the next step promises under 0.03 eV, or once they are under 0.35 eV/Å and two steps have gained under 0.03 eV.", "check_against_measurements": {"summary": "This method failed its comparison with measurements on such contacts. Against published barriers of 12 compound contacts on Si and Ge, half of them sputtered nitrides and most with one reading, it was 0.30 eV off (root mean square). The difference between two contacts was 0.36 eV off, which is worse than the 0.26 eV of predicting none, and had the right sign in only 7 of 18 pairs that differ by 0.2 eV or more. Three of the nitrides, including the worst miss, had an amorphous layer at the interface, which the calculation lacks, but it fails without them too. SiGe and interface energies are unchecked. So these values are this method's, and aren't known to be a real contact's.", "properties": {}}, "known_limit": "In the comparison with measurements, six of the seven contacts on Ge whose electron barriers were calculated under 0.35 eV measure 0.49 to 0.60 eV. So a low calculated electron barrier on Ge, or a high one for holes, is probably not a real contact's.", "notes": ["every interface is clean and at 0 K; the search lets the outer 3 to 4 Å of each crystal mix, which for a reactive metal can take up most or all of the contact, as that may be only 11 Å thick", "the search is short and can miss the lowest arrangement, and the barriers have no image lowering or band bending", "the k-mesh is shifted to leave out the zone's centre, so states at a band's very edge aren't sampled; a negative barrier means that the Fermi level lies in the band, and its size is rough", "VASP supplied the band edges' small steps from the k-mesh to the true extrema, and the spin–orbit shift"], "caution": "Some of these results are doubtful; see the notes after them.", "electron_barrier_eV": 0.56, "hole_barrier_eV": 0.1, "hse06_band_gap_eV": 0.65, "interface_energy_J_per_m2": 0.11, "values_are": "means over the cells", "cells_without_a_result": 0, "barrier_standard_error_eV": 0.08, "barrier_standard_error_is": "from the 0.14 eV by which such a contact's cells usually scatter", "chemical_potentials_against_the_elements_eV": {"Ge": 0.0, "Y": -2.14, "Pt": -0.71}, "cells": [{"contact_face": "(110)", "contact_strains_percent": [-2.0, -2.0], "area_angstrom2": 45.6, "formula": "Ge50Pt29Y12", "electron_barrier_eV": 0.48, "hole_barrier_eV": 0.17, "interface_energy_J_per_m2": -0.1, "rough_electron_barriers_at_the_semiconductors_upper_and_lower_faces_from_the_field_in_its_middle_eV": [0.28, 0.68], "k_mesh": [4, 4, 1], "largest_force_eV_per_angstrom": 0.105, "relaxation_settled": true, "thickest_mixed_layer_angstrom": 3.2, "contact_atoms": 41, "contact_atoms_over_3.6_angstrom_from_the_semiconductors": 20, "structure_from_the_learned_potential": {"lattice_angstrom": [[4.013, 5.676, 0.0], [-4.013, 5.676, 0.0], [0.002, -2.696, 40.514]], "species": ["Pt", "Pt", "Pt", "Pt", "Pt", "Pt", "Y", "Y", "Ge", "Ge", "Pt", "Pt", "Y", "Y", "Ge", "Ge", "Pt", "Ge", "Ge", "Ge", "Ge", "Ge", "Ge", "Ge", "Ge", "Ge", "Ge", "Ge", "Ge", "Ge", "Ge", "Ge", "Ge", "Ge", "Ge", "Ge", "Ge", "Ge", "Ge", "Ge", "Ge", "Ge", "Ge", "Ge", "Ge", "Ge", "Ge", "Ge", "Ge", "Ge", "Ge", "Ge", "Ge", "Ge", "Ge", "Ge", "Ge", "Ge", "Ge", "Ge", "Ge", "Ge", "Ge", "Pt", "Pt", "Y", "Y", "Pt", "Pt", "Pt", "Pt", "Pt", "Pt", "Y", "Y", "Pt", "Pt", "Pt", "Pt", "Y", "Y", "Pt", "Pt", "Pt", "Pt", "Pt", "Pt", "Y", "Y", "Pt", "Pt"], "cartesian_positions_angstrom": [[2.011, 5.657, -17.452], [2.009, 2.889, -17.439], [2.01, 8.546, -17.409], [-2.003, 5.614, -17.387], [0.016, 1.443, -16.003], [-0.01, 7.119, -16.002], [0.115, 4.266, -15.729], [-0.108, 9.942, -15.727], [-2.005, 6.364, -14.876], [2.01, 7.667, -14.843], [-2.004, 4.194, -13.528], [2.01, 5.241, -13.453], [0.019, 7.122, -12.742], [-0.012, 1.446, -12.738], [0.074, 9.969, -12.058], [-0.067, 4.297, -12.06], [2.009, 3.123, -11.729], [2.009, 7.224, -10.271], [-2.003, 7.116, -10.006], [3.985, 5.695, -9.971], [0.034, 5.693, -9.971], [2.009, 8.465, -8.114], [2.008, 2.835, -8.002], [-0.003, 4.233, -8.011], [0.007, 9.909, -8.011], [-2.007, 7.095, -6.02], [2.007, 7.095, -6.02], [-4.013, 5.676, -6.02], [0.0, 5.676, -6.02], [0.0, 9.932, -4.013], [0.0, 4.257, -4.013], [-2.007, 8.514, -4.013], [-2.007, 2.838, -4.013], [-2.007, 7.095, -2.007], [2.007, 7.095, -2.007], [-4.013, 5.676, -2.007], [0.0, 5.676, -2.007], [0.0, 9.932, 0.0], [0.0, 4.257, 0.0], [-2.007, 8.514, 0.0], [-2.007, 2.838, 0.0], [-2.007, 7.095, 2.007], [2.007, 7.095, 2.007], [-4.013, 5.676, 2.007], [0.0, 5.676, 2.007], [0.0, 9.932, 4.013], [0.0, 4.257, 4.013], [-2.007, 8.514, 4.013], [-2.007, 2.838, 4.013], [-2.007, 7.095, 6.02], [2.007, 7.095, 6.02], [-4.013, 5.676, 6.02], [0.0, 5.676, 6.02], [-2.007, 2.838, 8.019], [2.006, 2.839, 8.019], [-0.0, 9.944, 8.052], [-0.0, 4.269, 8.052], [-2.009, 7.15, 10.05], [2.004, 7.15, 10.05], [-0.004, 5.595, 10.164], [-0.004, 11.271, 10.164], [2.005, 3.521, 11.582], [-2.009, 3.522, 11.581], [-0.002, 4.459, 12.476], [-0.002, 10.135, 12.476], [0.001, 1.525, 12.662], [0.0, 7.201, 12.662], [2.008, 2.939, 14.102], [-2.005, 2.939, 14.101], [2.008, 5.815, 14.114], [-2.005, 5.814, 14.114], [0.003, 7.237, 15.59], [0.002, 1.562, 15.59], [0.003, 4.405, 15.641], [0.002, 10.081, 15.641], [2.01, 2.987, 17.088], [-2.003, 2.986, 17.089], [2.009, 5.827, 17.107], [-2.004, 5.826, 17.105], [0.003, 1.57, 18.612], [0.004, 7.245, 18.612], [0.002, 4.406, 18.591], [0.005, 10.081, 18.591], [-2.002, 5.828, 20.08], [2.011, 5.829, 20.094], [2.01, 2.981, 20.08], [-2.002, 2.977, 20.102], [0.01, 10.081, 21.535], [-0.0, 4.406, 21.535], [0.0, 1.567, 21.654], [0.01, 7.243, 21.654]]}, "structure_relaxed_in_r2scan": {"lattice_angstrom": [[4.013, 5.676, 0.0], [-4.013, 5.676, 0.0], [0.001, -2.636, 40.468]], "species": ["Pt", "Pt", "Pt", "Pt", "Pt", "Pt", "Y", "Y", "Ge", "Ge", "Pt", "Pt", "Y", "Y", "Ge", "Ge", "Pt", "Ge", "Ge", "Ge", "Ge", "Ge", "Ge", "Ge", "Ge", "Ge", "Ge", "Ge", "Ge", "Ge", "Ge", "Ge", "Ge", "Ge", "Ge", "Ge", "Ge", "Ge", "Ge", "Ge", "Ge", "Ge", "Ge", "Ge", "Ge", "Ge", "Ge", "Ge", "Ge", "Ge", "Ge", "Ge", "Ge", "Ge", "Ge", "Ge", "Ge", "Ge", "Ge", "Ge", "Ge", "Ge", "Ge", "Pt", "Pt", "Y", "Y", "Pt", "Pt", "Pt", "Pt", "Pt", "Pt", "Y", "Y", "Pt", "Pt", "Pt", "Pt", "Y", "Y", "Pt", "Pt", "Pt", "Pt", "Pt", "Pt", "Y", "Y", "Pt", "Pt"], "cartesian_positions_angstrom": [[2.008, 5.621, -17.428], [2.007, 2.83, -17.436], [2.008, 8.498, -17.41], [-2.006, 5.595, -17.393], [0.004, 1.378, -15.982], [-0.001, 7.054, -15.983], [0.082, 4.208, -15.772], [-0.08, 9.884, -15.772], [-2.005, 6.337, -14.848], [2.008, 7.649, -14.805], [-2.006, 4.155, -13.508], [2.008, 5.298, -13.451], [-0.0, 7.183, -12.712], [0.004, 1.506, -12.711], [0.068, 10.028, -12.077], [-0.066, 4.353, -12.08], [2.008, 3.193, -11.694], [2.007, 7.236, -10.253], [-2.006, 7.131, -9.994], [3.963, 5.711, -9.953], [0.052, 5.71, -9.954], [2.007, 8.458, -8.097], [2.007, 2.852, -7.99], [-0.017, 4.231, -8.001], [0.018, 9.907, -8.001], [-2.007, 7.095, -6.02], [2.007, 7.095, -6.02], [-4.013, 5.676, -6.02], [0.0, 5.676, -6.02], [0.0, 9.932, -4.013], [0.0, 4.257, -4.013], [-2.007, 8.514, -4.013], [-2.007, 2.838, -4.013], [-2.007, 7.095, -2.007], [2.007, 7.095, -2.007], [-4.013, 5.676, -2.007], [0.0, 5.676, -2.007], [0.0, 9.932, 0.0], [0.0, 4.257, 0.0], [-2.007, 8.514, 0.0], [-2.007, 2.838, 0.0], [-2.007, 7.095, 2.007], [2.007, 7.095, 2.007], [-4.013, 5.676, 2.007], [0.0, 5.676, 2.007], [0.0, 9.932, 4.013], [0.0, 4.257, 4.013], [-2.007, 8.514, 4.013], [-2.007, 2.838, 4.013], [-2.007, 7.095, 6.02], [2.007, 7.095, 6.02], [-4.013, 5.676, 6.02], [0.0, 5.676, 6.02], [-2.007, 2.823, 8.021], [2.007, 2.823, 8.022], [-0.0, 9.932, 8.049], [-0.0, 4.256, 8.049], [-2.007, 7.124, 10.055], [2.006, 7.126, 10.053], [0.001, 5.574, 10.149], [-0.002, 11.249, 10.149], [2.008, 3.508, 11.599], [-2.006, 3.507, 11.605], [0.002, 4.473, 12.489], [-0.0, 10.149, 12.489], [0.002, 1.538, 12.652], [0.001, 7.213, 12.652], [2.008, 2.963, 14.114], [-2.005, 2.963, 14.114], [2.008, 5.826, 14.098], [-2.005, 5.825, 14.1], [0.005, 7.243, 15.571], [-0.002, 1.568, 15.571], [0.002, 4.42, 15.631], [0.002, 10.096, 15.631], [2.009, 2.995, 17.064], [-2.005, 2.998, 17.069], [2.009, 5.838, 17.088], [-2.005, 5.848, 17.078], [-0.001, 1.574, 18.583], [0.005, 7.25, 18.583], [-0.002, 4.408, 18.566], [0.006, 10.084, 18.566], [-2.004, 5.823, 20.05], [2.009, 5.84, 20.076], [2.009, 2.988, 20.053], [-2.004, 2.972, 20.096], [0.003, 10.088, 21.516], [0.002, 4.413, 21.516], [0.011, 1.576, 21.611], [-0.006, 7.252, 21.612]]}}, {"contact_face": "(110)", "contact_strains_percent": [-2.0, -2.0], "area_angstrom2": 68.3, "formula": "Ge80Pt41Y15", "electron_barrier_eV": 0.59, "hole_barrier_eV": 0.07, "interface_energy_J_per_m2": 0.22, "k_mesh": [4, 4, 1], "largest_force_eV_per_angstrom": 0.036, "relaxation_settled": true, "thickest_mixed_layer_angstrom": 2.3, "contact_atoms": 56, "contact_atoms_over_3.6_angstrom_from_the_semiconductors": 31, "structure_from_the_learned_potential": {"lattice_angstrom": [[4.013, 5.676, 0.0], [-8.027, 5.676, 0.0], [0.471, 2.069, 40.888]], "species": ["Pt", "Pt", "Pt", "Pt", "Pt", "Pt", "Y", "Pt", "Pt", "Y", "Y", "Ge", "Pt", "Ge", "Ge", "Ge", "Ge", "Pt", "Pt", "Pt", "Ge", "Ge", "Ge", "Ge", "Ge", "Ge", "Ge", "Ge", "Ge", "Ge", "Ge", "Ge", "Ge", "Ge", "Ge", "Ge", "Ge", "Ge", "Ge", "Ge", "Ge", "Ge", "Ge", "Ge", "Ge", "Ge", "Ge", "Ge", "Ge", "Ge", "Ge", "Ge", "Ge", "Ge", "Ge", "Ge", "Ge", "Ge", "Ge", "Ge", "Ge", "Ge", "Ge", "Ge", "Ge", "Ge", "Ge", "Ge", "Ge", "Ge", "Ge", "Ge", "Ge", "Ge", "Ge", "Ge", "Ge", "Ge", "Ge", "Ge", "Ge", "Ge", "Ge", "Ge", "Ge", "Ge", "Ge", "Ge", "Ge", "Ge", "Ge", "Ge", "Pt", "Ge", "Ge", "Ge", "Y", "Y", "Pt", "Y", "Pt", "Pt", "Pt", "Pt", "Pt", "Pt", "Pt", "Pt", "Pt", "Y", "Y", "Y", "Pt", "Pt", "Pt", "Pt", "Pt", "Pt", "Pt", "Pt", "Pt", "Y", "Y", "Y", "Pt", "Pt", "Pt", "Pt", "Pt", "Pt", "Pt", "Pt", "Pt", "Y", "Y", "Y"], "cartesian_positions_angstrom": [[-4.692, 3.457, -17.691], [-3.541, 8.159, -17.66], [-6.17, 7.356, -17.626], [-0.854, 0.716, -17.599], [-2.126, 4.421, -17.613], [0.575, 5.424, -17.579], [-4.265, 5.792, -16.152], [-1.506, 6.829, -16.125], [-0.076, 3.005, -16.061], [2.694, 3.987, -15.986], [-2.772, 2.159, -15.918], [-2.28, 9.225, -15.801], [-7.253, 6.016, -15.447], [-0.004, 5.216, -15.004], [-2.404, 6.489, -13.84], [-5.342, 6.936, -13.786], [-0.189, 1.956, -13.756], [2.066, 5.819, -13.65], [-6.037, 4.472, -13.477], [-1.703, 4.024, -13.459], [-3.853, 4.764, -12.446], [-2.905, 2.098, -12.336], [-4.213, 10.212, -12.326], [-1.447, 8.072, -12.251], [0.385, 4.563, -12.177], [-5.936, 8.406, -11.929], [3.949, 5.696, -10.119], [-3.953, 5.695, -10.112], [-2.064, 1.474, -10.054], [-1.954, 7.118, -10.026], [-6.026, 7.016, -9.952], [0.023, 5.648, -9.932], [-4.026, 9.97, -8.076], [-3.995, 4.287, -8.07], [-2.004, 8.551, -8.034], [-2.022, 2.842, -8.024], [-6.0, 8.498, -8.008], [0.003, 4.205, -7.986], [-2.007, 7.095, -6.02], [-6.02, 7.095, -6.02], [2.007, 7.095, -6.02], [-4.013, 5.676, -6.02], [-8.027, 5.676, -6.02], [0.0, 5.676, -6.02], [-4.013, 4.257, -4.013], [-4.013, 9.932, -4.013], [0.0, 4.257, -4.013], [-2.007, 8.514, -4.013], [-6.02, 8.514, -4.013], [-2.007, 2.838, -4.013], [-2.007, 7.095, -2.007], [-6.02, 7.095, -2.007], [2.007, 7.095, -2.007], [-4.013, 5.676, -2.007], [-8.027, 5.676, -2.007], [0.0, 5.676, -2.007], [-4.013, 4.257, 0.0], [-4.013, 9.932, 0.0], [0.0, 4.257, 0.0], [-2.007, 8.514, 0.0], [-6.02, 8.514, 0.0], [-2.007, 2.838, 0.0], [-2.007, 7.095, 2.007], [-6.02, 7.095, 2.007], [2.007, 7.095, 2.007], [-4.013, 5.676, 2.007], [-8.027, 5.676, 2.007], [0.0, 5.676, 2.007], [-4.013, 4.257, 4.013], [-4.013, 9.932, 4.013], [0.0, 4.257, 4.013], [-2.007, 8.514, 4.013], [-6.02, 8.514, 4.013], [-2.007, 2.838, 4.013], [-2.007, 7.095, 6.02], [-6.02, 7.095, 6.02], [2.007, 7.095, 6.02], [-4.013, 5.676, 6.02], [-8.027, 5.676, 6.02], [0.0, 5.676, 6.02], [-1.992, 8.475, 7.985], [-2.043, 2.886, 8.058], [-3.999, 9.879, 8.05], [0.019, 4.263, 8.082], [1.972, 2.797, 8.083], [-4.04, 4.333, 8.033], [-1.886, 6.983, 9.951], [0.154, 5.59, 10.189], [-4.118, 5.722, 10.141], [-6.227, 7.106, 10.196], [-2.565, 2.059, 10.326], [-3.383, 10.503, 10.394], [-1.035, 9.154, 10.957], [1.206, 2.832, 12.298], [-5.7, 5.187, 12.627], [-0.522, 7.472, 12.619], [3.057, 6.073, 12.63], [-2.476, 4.138, 12.656], [0.265, 5.083, 12.633], [-3.633, 7.985, 12.671], [-0.373, 2.71, 14.226], [2.404, 3.715, 14.254], [1.123, 7.458, 14.362], [-1.754, 6.447, 14.382], [-3.117, 10.268, 14.429], [-4.246, 5.622, 14.442], [-2.308, 4.097, 15.789], [3.01, 6.053, 15.798], [-3.682, 7.954, 15.804], [-6.362, 7.015, 15.779], [-0.989, 8.862, 15.789], [0.349, 5.066, 15.845], [-0.314, 2.714, 17.303], [-1.663, 6.499, 17.291], [-2.99, 10.313, 17.306], [2.349, 3.668, 17.295], [1.005, 7.44, 17.308], [-4.358, 5.564, 17.3], [0.347, 5.074, 18.789], [-1.001, 8.869, 18.764], [-6.345, 6.983, 18.808], [-2.337, 4.133, 18.789], [-3.674, 7.933, 18.796], [3.022, 6.024, 18.808], [1.018, 7.449, 20.258], [-4.358, 5.556, 20.28], [2.352, 3.661, 20.3], [-0.313, 2.711, 20.291], [-1.675, 6.49, 20.248], [-3.003, 10.307, 20.309], [-2.315, 4.114, 21.782], [-3.679, 7.899, 21.782], [3.015, 6.07, 21.839], [-0.989, 8.826, 21.701], [-6.357, 7.001, 21.859], [0.338, 5.116, 21.73]]}, "structure_relaxed_in_r2scan": {"lattice_angstrom": [[4.013, 5.676, 0.0], [-8.027, 5.676, 0.0], [0.379, 2.069, 40.912]], "species": ["Pt", "Pt", "Pt", "Pt", "Pt", "Pt", "Y", "Pt", "Pt", "Y", "Y", "Ge", "Pt", "Ge", "Ge", "Ge", "Ge", "Pt", "Pt", "Pt", "Ge", "Ge", "Ge", "Ge", "Ge", "Ge", "Ge", "Ge", "Ge", "Ge", "Ge", "Ge", "Ge", "Ge", "Ge", "Ge", "Ge", "Ge", "Ge", "Ge", "Ge", "Ge", "Ge", "Ge", "Ge", "Ge", "Ge", "Ge", "Ge", "Ge", "Ge", "Ge", "Ge", "Ge", "Ge", "Ge", "Ge", "Ge", "Ge", "Ge", "Ge", "Ge", "Ge", "Ge", "Ge", "Ge", "Ge", "Ge", "Ge", "Ge", "Ge", "Ge", "Ge", "Ge", "Ge", "Ge", "Ge", "Ge", "Ge", "Ge", "Ge", "Ge", "Ge", "Ge", "Ge", "Ge", "Ge", "Ge", "Ge", "Ge", "Ge", "Ge", "Pt", "Ge", "Ge", "Ge", "Y", "Y", "Pt", "Y", "Pt", "Pt", "Pt", "Pt", "Pt", "Pt", "Pt", "Pt", "Pt", "Y", "Y", "Y", "Pt", "Pt", "Pt", "Pt", "Pt", "Pt", "Pt", "Pt", "Pt", "Y", "Y", "Y", "Pt", "Pt", "Pt", "Pt", "Pt", "Pt", "Pt", "Pt", "Pt", "Y", "Y", "Y"], "cartesian_positions_angstrom": [[-4.646, 3.474, -17.73], [-3.433, 8.2, -17.694], [-6.047, 7.394, -17.704], [-0.716, 0.725, -17.607], [-2.043, 4.401, -17.634], [0.665, 5.42, -17.598], [-4.191, 5.819, -16.235], [-1.453, 6.775, -16.143], [0.028, 3.009, -16.158], [2.828, 4.101, -16.013], [-2.71, 2.135, -16.031], [-2.172, 9.18, -15.81], [-7.0, 6.17, -15.492], [0.05, 5.172, -15.019], [-2.502, 6.543, -13.825], [-5.266, 6.768, -13.636], [-0.235, 2.013, -13.846], [2.007, 5.886, -13.6], [-6.099, 4.404, -13.514], [-1.768, 4.122, -13.463], [-3.92, 4.688, -12.32], [-2.916, 2.18, -12.269], [-4.256, 10.278, -12.339], [-1.463, 8.061, -12.225], [0.331, 4.586, -12.182], [-5.923, 8.448, -11.948], [3.916, 5.673, -10.093], [-4.002, 5.702, -10.052], [-2.102, 1.46, -10.019], [-2.001, 7.134, -10.009], [-6.076, 7.033, -9.967], [-0.032, 5.648, -9.932], [-4.045, 9.96, -8.052], [-4.021, 4.271, -8.034], [-2.028, 8.55, -8.011], [-2.045, 2.836, -8.005], [-6.021, 8.495, -8.007], [-0.02, 4.198, -7.984], [-2.007, 7.095, -6.02], [-6.02, 7.095, -6.02], [2.007, 7.095, -6.02], [-4.013, 5.676, -6.02], [-8.027, 5.676, -6.02], [0.0, 5.676, -6.02], [-4.013, 4.257, -4.013], [-4.013, 9.932, -4.013], [0.0, 4.257, -4.013], [-2.007, 8.514, -4.013], [-6.02, 8.514, -4.013], [-2.007, 2.838, -4.013], [-2.007, 7.095, -2.007], [-6.02, 7.095, -2.007], [2.007, 7.095, -2.007], [-4.013, 5.676, -2.007], [-8.027, 5.676, -2.007], [0.0, 5.676, -2.007], [-4.013, 4.257, 0.0], [-4.013, 9.932, 0.0], [0.0, 4.257, 0.0], [-2.007, 8.514, 0.0], [-6.02, 8.514, 0.0], [-2.007, 2.838, 0.0], [-2.007, 7.095, 2.007], [-6.02, 7.095, 2.007], [2.007, 7.095, 2.007], [-4.013, 5.676, 2.007], [-8.027, 5.676, 2.007], [0.0, 5.676, 2.007], [-4.013, 4.257, 4.013], [-4.013, 9.932, 4.013], [0.0, 4.257, 4.013], [-2.007, 8.514, 4.013], [-6.02, 8.514, 4.013], [-2.007, 2.838, 4.013], [-2.007, 7.095, 6.02], [-6.02, 7.095, 6.02], [2.007, 7.095, 6.02], [-4.013, 5.676, 6.02], [-8.027, 5.676, 6.02], [0.0, 5.676, 6.02], [-2.005, 8.502, 7.979], [-2.029, 2.874, 8.052], [-4.003, 9.906, 8.061], [0.026, 4.257, 8.056], [1.981, 2.802, 8.069], [-4.033, 4.31, 8.006], [-1.891, 6.937, 9.918], [0.149, 5.566, 10.164], [-4.13, 5.703, 10.136], [-6.229, 7.116, 10.204], [-2.498, 2.002, 10.298], [-3.463, 10.56, 10.396], [-1.026, 9.1, 10.897], [1.239, 2.803, 12.328], [-5.678, 5.068, 12.632], [-0.483, 7.41, 12.593], [2.984, 6.064, 12.668], [-2.469, 4.097, 12.649], [0.222, 5.016, 12.584], [-3.612, 8.0, 12.666], [-0.362, 2.708, 14.233], [2.388, 3.699, 14.286], [1.095, 7.49, 14.387], [-1.749, 6.46, 14.362], [-3.117, 10.262, 14.418], [-4.257, 5.617, 14.409], [-2.316, 4.123, 15.798], [3.009, 6.059, 15.8], [-3.67, 7.944, 15.801], [-6.355, 7.013, 15.812], [-0.996, 8.875, 15.832], [0.341, 5.073, 15.843], [-0.323, 2.725, 17.282], [-1.669, 6.504, 17.282], [-2.995, 10.324, 17.295], [2.355, 3.681, 17.273], [1.004, 7.444, 17.293], [-4.345, 5.573, 17.286], [0.35, 5.085, 18.779], [-0.998, 8.878, 18.768], [-6.346, 6.998, 18.788], [-2.331, 4.144, 18.79], [-3.674, 7.943, 18.784], [3.026, 6.04, 18.798], [1.031, 7.462, 20.263], [-4.351, 5.562, 20.284], [2.367, 3.688, 20.278], [-0.313, 2.728, 20.279], [-1.68, 6.506, 20.242], [-2.993, 10.32, 20.299], [-2.317, 4.119, 21.791], [-3.673, 7.927, 21.762], [3.036, 6.105, 21.834], [-0.988, 8.836, 21.708], [-6.346, 7.026, 21.794], [0.339, 5.128, 21.692]]}}, {"contact_face": "(100)", "contact_strains_percent": [3.9, -2.0], "area_angstrom2": 68.3, "formula": "Ge83Pt44Y12", "electron_barrier_eV": 0.6, "hole_barrier_eV": 0.05, "interface_energy_J_per_m2": 0.23, "rough_electron_barriers_at_the_semiconductors_upper_and_lower_faces_from_the_field_in_its_middle_eV": [0.55, 0.65], "k_mesh": [6, 2, 1], "largest_force_eV_per_angstrom": 0.056, "relaxation_settled": true, "thickest_mixed_layer_angstrom": 1.1, "contact_atoms": 56, "contact_atoms_over_3.6_angstrom_from_the_semiconductors": 33, "structure_from_the_learned_potential": {"lattice_angstrom": [[0.0, 5.676, 0.0], [-12.04, 0.0, 0.0], [-5.032, -2.542, 41.977]], "species": ["Pt", "Pt", "Y", "Pt", "Pt", "Y", "Y", "Y", "Pt", "Pt", "Pt", "Pt", "Ge", "Pt", "Pt", "Pt", "Pt", "Ge", "Ge", "Ge", "Ge", "Ge", "Ge", "Ge", "Ge", "Ge", "Ge", "Ge", "Ge", "Ge", "Ge", "Ge", "Ge", "Ge", "Ge", "Ge", "Ge", "Ge", "Ge", "Ge", "Ge", "Ge", "Ge", "Ge", "Ge", "Ge", "Ge", "Ge", "Ge", "Ge", "Ge", "Ge", "Ge", "Ge", "Ge", "Ge", "Ge", "Ge", "Ge", "Ge", "Ge", "Ge", "Ge", "Ge", "Ge", "Ge", "Ge", "Ge", "Ge", "Ge", "Ge", "Ge", "Ge", "Ge", "Ge", "Ge", "Ge", "Ge", "Ge", "Ge", "Ge", "Ge", "Ge", "Ge", "Ge", "Ge", "Ge", "Ge", "Ge", "Ge", "Ge", "Ge", "Ge", "Ge", "Ge", "Ge", "Ge", "Ge", "Ge", "Pt", "Pt", "Pt", "Pt", "Pt", "Pt", "Pt", "Pt", "Pt", "Y", "Pt", "Pt", "Y", "Y", "Y", "Pt", "Pt", "Pt", "Pt", "Pt", "Pt", "Pt", "Pt", "Pt", "Y", "Pt", "Y", "Pt", "Y", "Pt", "Y", "Pt", "Pt", "Pt", "Pt", "Pt", "Pt", "Pt", "Pt", "Pt"], "cartesian_positions_angstrom": [[-1.992, 4.412, -17.978], [-8.005, 4.523, -17.842], [-8.008, 1.671, -17.822], [-5.016, 1.649, -17.767], [-11.005, 1.654, -17.792], [-11.092, 4.51, -17.674], [-4.918, 4.507, -17.642], [-1.993, 1.537, -17.584], [-9.464, 3.089, -15.74], [-6.569, 3.087, -15.727], [-6.563, 0.249, -15.705], [-9.475, 0.251, -15.714], [-2.005, 4.451, -15.577], [-0.22, 2.723, -15.478], [-3.774, 2.711, -15.456], [-0.068, 5.557, -14.464], [-3.934, 5.562, -14.454], [-8.023, 4.543, -14.37], [-1.99, 1.483, -14.067], [-10.483, 1.677, -14.015], [-5.563, 1.671, -14.0], [-0.051, 4.381, -12.283], [-3.955, 4.379, -12.278], [-2.001, 2.869, -12.022], [-8.026, 4.137, -11.976], [-10.132, 2.883, -11.912], [-5.917, 2.886, -11.906], [-0.046, -0.019, -10.121], [-3.961, 5.656, -10.119], [-8.024, 0.041, -10.076], [-2.003, 1.46, -10.034], [-10.092, 1.395, -9.996], [-5.955, 1.394, -9.995], [-0.012, 4.278, -8.063], [-3.998, 4.277, -8.062], [-8.025, 4.269, -8.056], [-2.005, 2.844, -8.015], [-10.044, 2.847, -8.018], [-6.007, 2.846, -8.018], [-2.007, 1.419, -6.02], [-10.033, 1.419, -6.02], [-6.02, 1.419, -6.02], [0.0, 0.0, -6.02], [-8.027, 0.0, -6.02], [-4.013, 0.0, -6.02], [0.0, 4.257, -4.013], [-8.027, 4.257, -4.013], [-4.013, 4.257, -4.013], [-10.033, 2.838, -4.013], [-6.02, 2.838, -4.013], [-2.007, 2.838, -4.013], [-10.033, 1.419, -2.007], [-6.02, 1.419, -2.007], [-2.007, 1.419, -2.007], [-8.027, 0.0, -2.007], [-4.013, 0.0, -2.007], [0.0, 0.0, -2.007], [-8.027, 4.257, 0.0], [-4.013, 4.257, 0.0], [0.0, 4.257, 0.0], [-6.02, 2.838, 0.0], [-2.007, 2.838, 0.0], [-10.033, 2.838, 0.0], [-6.02, 1.419, 2.007], [-2.007, 1.419, 2.007], [-10.033, 1.419, 2.007], [-4.013, 0.0, 2.007], [0.0, 0.0, 2.007], [-8.027, 0.0, 2.007], [-4.013, 4.257, 4.013], [0.0, 4.257, 4.013], [-8.027, 4.257, 4.013], [-2.007, 2.838, 4.013], [-10.033, 2.838, 4.013], [-6.02, 2.838, 4.013], [-2.007, 1.419, 6.02], [-10.033, 1.419, 6.02], [-6.02, 1.419, 6.02], [0.0, 0.0, 6.02], [-8.027, 0.0, 6.02], [-4.013, 0.0, 6.02], [-8.021, 4.213, 7.958], [-0.01, 4.215, 7.96], [-10.036, 2.856, 8.017], [-4.014, 4.288, 8.106], [-2.027, 2.821, 8.082], [-6.002, 2.823, 8.081], [-8.045, 5.682, 9.863], [-12.022, 5.681, 9.868], [-10.034, 1.483, 10.044], [-1.975, 1.39, 10.117], [-6.052, 1.39, 10.116], [-4.014, 5.651, 10.203], [-8.812, 4.722, 11.945], [-11.246, 4.721, 11.949], [-6.575, 1.933, 12.494], [-1.452, 1.934, 12.494], [-4.014, 4.808, 12.579], [-10.034, 1.9, 12.614], [-8.228, 3.283, 13.767], [-11.841, 3.283, 13.77], [-11.823, 0.516, 13.794], [-8.246, 0.514, 13.795], [-2.62, 3.384, 14.028], [-5.409, 3.382, 14.031], [-2.611, 0.505, 14.071], [-5.417, 0.505, 14.071], [-10.034, 4.758, 15.879], [-10.036, 1.921, 15.896], [-0.993, 1.93, 16.094], [-7.033, 1.932, 16.09], [-0.998, 4.76, 16.085], [-7.027, 4.76, 16.083], [-4.009, 1.947, 16.17], [-4.012, 4.779, 16.219], [-2.461, 0.515, 18.155], [-11.484, 0.512, 18.043], [-11.487, 3.34, 18.048], [-8.582, 3.34, 18.04], [-8.58, 0.512, 18.039], [-5.563, 0.514, 18.15], [-5.563, 3.35, 18.152], [-2.458, 3.353, 18.16], [-0.957, 4.78, 20.163], [-0.976, 1.945, 20.153], [-10.02, 1.927, 20.124], [-10.034, 4.764, 20.101], [-7.068, 4.762, 20.136], [-7.043, 1.923, 20.153], [-4.023, 1.931, 20.153], [-4.008, 4.768, 20.144], [-2.529, 0.546, 22.17], [-11.483, 0.547, 22.181], [-11.476, 3.356, 22.188], [-8.548, 3.355, 22.204], [-8.56, 0.467, 22.197], [-5.51, 0.465, 22.187], [-5.522, 3.363, 22.194], [-2.536, 3.361, 22.178]]}, "structure_relaxed_in_r2scan": {"lattice_angstrom": [[0.0, 5.676, 0.0], [-12.04, 0.0, 0.0], [-5.031, -2.541, 41.819]], "species": ["Pt", "Pt", "Y", "Pt", "Pt", "Y", "Y", "Y", "Pt", "Pt", "Pt", "Pt", "Ge", "Pt", "Pt", "Pt", "Pt", "Ge", "Ge", "Ge", "Ge", "Ge", "Ge", "Ge", "Ge", "Ge", "Ge", "Ge", "Ge", "Ge", "Ge", "Ge", "Ge", "Ge", "Ge", "Ge", "Ge", "Ge", "Ge", "Ge", "Ge", "Ge", "Ge", "Ge", "Ge", "Ge", "Ge", "Ge", "Ge", "Ge", "Ge", "Ge", "Ge", "Ge", "Ge", "Ge", "Ge", "Ge", "Ge", "Ge", "Ge", "Ge", "Ge", "Ge", "Ge", "Ge", "Ge", "Ge", "Ge", "Ge", "Ge", "Ge", "Ge", "Ge", "Ge", "Ge", "Ge", "Ge", "Ge", "Ge", "Ge", "Ge", "Ge", "Ge", "Ge", "Ge", "Ge", "Ge", "Ge", "Ge", "Ge", "Ge", "Ge", "Ge", "Ge", "Ge", "Ge", "Ge", "Ge", "Pt", "Pt", "Pt", "Pt", "Pt", "Pt", "Pt", "Pt", "Pt", "Y", "Pt", "Pt", "Y", "Y", "Y", "Pt", "Pt", "Pt", "Pt", "Pt", "Pt", "Pt", "Pt", "Pt", "Y", "Pt", "Y", "Pt", "Y", "Pt", "Y", "Pt", "Pt", "Pt", "Pt", "Pt", "Pt", "Pt", "Pt", "Pt"], "cartesian_positions_angstrom": [[-1.99, 4.435, -17.94], [-8.008, 4.517, -17.811], [-8.011, 1.66, -17.813], [-5.009, 1.656, -17.7], [-11.014, 1.658, -17.724], [-11.065, 4.502, -17.659], [-4.951, 4.501, -17.62], [-1.994, 1.577, -17.578], [-9.449, 3.069, -15.749], [-6.589, 3.066, -15.735], [-6.572, 0.236, -15.709], [-9.47, 0.236, -15.718], [-2.005, 4.399, -15.566], [-0.194, 2.713, -15.44], [-3.802, 2.703, -15.413], [-0.058, 5.568, -14.444], [-3.943, 5.573, -14.436], [-8.024, 4.536, -14.363], [-1.994, 1.458, -14.036], [-10.43, 1.646, -14.011], [-5.62, 1.641, -13.994], [-0.054, 4.39, -12.264], [-3.951, 4.386, -12.262], [-2.001, 2.883, -12.007], [-8.026, 4.128, -11.974], [-10.14, 2.879, -11.916], [-5.911, 2.881, -11.908], [-0.046, -0.018, -10.105], [-3.962, 5.658, -10.104], [-8.026, 0.037, -10.077], [-2.003, 1.46, -10.007], [-10.093, 1.394, -9.991], [-5.957, 1.393, -9.987], [-0.009, 4.267, -8.055], [-4.002, 4.266, -8.054], [-8.026, 4.269, -8.055], [-2.005, 2.851, -8.003], [-10.038, 2.848, -8.018], [-6.013, 2.848, -8.016], [-2.007, 1.419, -6.02], [-10.033, 1.419, -6.02], [-6.02, 1.419, -6.02], [0.0, 0.0, -6.02], [-8.027, 0.0, -6.02], [-4.013, 0.0, -6.02], [0.0, 4.257, -4.013], [-8.027, 4.257, -4.013], [-4.013, 4.257, -4.013], [-10.033, 2.838, -4.013], [-6.02, 2.838, -4.013], [-2.007, 2.838, -4.013], [-10.033, 1.419, -2.007], [-6.02, 1.419, -2.007], [-2.007, 1.419, -2.007], [-8.027, 0.0, -2.007], [-4.013, 0.0, -2.007], [0.0, 0.0, -2.007], [-8.027, 4.257, 0.0], [-4.013, 4.257, 0.0], [0.0, 4.257, 0.0], [-6.02, 2.838, 0.0], [-2.007, 2.838, 0.0], [-10.033, 2.838, 0.0], [-6.02, 1.419, 2.007], [-2.007, 1.419, 2.007], [-10.033, 1.419, 2.007], [-4.013, 0.0, 2.007], [0.0, 0.0, 2.007], [-8.027, 0.0, 2.007], [-4.013, 4.257, 4.013], [0.0, 4.257, 4.013], [-8.027, 4.257, 4.013], [-2.007, 2.838, 4.013], [-10.033, 2.838, 4.013], [-6.02, 2.838, 4.013], [-2.007, 1.419, 6.02], [-10.033, 1.419, 6.02], [-6.02, 1.419, 6.02], [0.0, 0.0, 6.02], [-8.027, 0.0, 6.02], [-4.013, 0.0, 6.02], [-8.026, 4.215, 7.962], [-0.002, 4.216, 7.964], [-10.034, 2.844, 8.028], [-4.013, 4.289, 8.104], [-2.024, 2.83, 8.081], [-6.002, 2.83, 8.081], [-8.05, 5.681, 9.874], [-12.018, 5.681, 9.877], [-10.034, 1.482, 10.077], [-1.966, 1.387, 10.114], [-6.059, 1.384, 10.112], [-4.011, 5.642, 10.213], [-8.82, 4.715, 11.947], [-11.245, 4.714, 11.951], [-6.509, 1.943, 12.507], [-1.514, 1.944, 12.51], [-4.01, 4.801, 12.602], [-10.035, 1.909, 12.65], [-8.192, 3.286, 13.758], [-11.872, 3.287, 13.767], [-11.858, 0.514, 13.786], [-8.207, 0.515, 13.78], [-2.626, 3.39, 14.076], [-5.394, 3.388, 14.072], [-2.618, 0.504, 14.106], [-5.401, 0.505, 14.098], [-10.033, 4.754, 15.846], [-10.035, 1.916, 15.865], [-0.991, 1.937, 16.057], [-7.033, 1.935, 16.043], [-0.992, 4.768, 16.079], [-7.031, 4.766, 16.065], [-4.01, 1.946, 16.175], [-4.012, 4.778, 16.211], [-2.44, 0.516, 18.126], [-11.481, 0.521, 18.005], [-11.481, 3.339, 18.009], [-8.586, 3.336, 17.988], [-8.584, 0.519, 17.989], [-5.585, 0.514, 18.11], [-5.584, 3.355, 18.115], [-2.441, 3.359, 18.131], [-0.948, 4.774, 20.097], [-0.977, 1.938, 20.121], [-10.013, 1.928, 20.045], [-10.031, 4.764, 20.04], [-7.078, 4.772, 20.06], [-7.044, 1.931, 20.113], [-4.031, 1.931, 20.067], [-4.015, 4.769, 20.067], [-2.556, 0.531, 22.07], [-11.458, 0.537, 22.088], [-11.453, 3.346, 22.092], [-8.547, 3.376, 22.118], [-8.555, 0.476, 22.116], [-5.516, 0.47, 22.1], [-5.522, 3.385, 22.103], [-2.56, 3.353, 22.075]]}}], "notes_on_the_results": {"notes": ["the chemical potentials given are in the middle of the range that the two crystals allow; the search could add or remove atoms at those, as if from a reservoir, and the interface energy includes what that gained; had the two crystals been their only source, with pure elements left over, the same cells would give about 0.7 J/m², or less if those elements reacted in turn", "at electron barriers under 0.28 eV the Fermi level is inside r²SCAN's own conduction band, whose electrons may hold the barrier up", "at hole barriers under 0.02 eV the Fermi level is inside r²SCAN's own valence band, whose holes may hold the barrier up", "in 2 of its 3 cells the two crystals have mixed, so the interface isn't abrupt: the barrier there is that of the mixed layer found, and not of the contact's own crystal and face, and the interface energy includes the heat of that reaction, as far as this thin cell and short search let it go"]}, "run_times": ["structure search with the learned potential PET-MAD, 3 runs (91 to 139 atoms): 494 to 699 s each on 16 vCPUs (AMD EPYC, Intel Xeon).", "r²SCAN relaxation in our DFT code, 3 runs (91 to 139 atoms): 108 to 346 s each on 16 vCPUs (AMD EPYC).", "r²SCAN single point in our DFT code (91 atoms): 379 s on 16 vCPUs (AMD EPYC).", "r²SCAN single point in our DFT code (136 atoms): 228 s on 60 vCPUs (AMD EPYC).", "r²SCAN single point in our DFT code (139 atoms): 189 s on 16 vCPUs (AMD EPYC)."]}